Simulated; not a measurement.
{"formula": "Ru7B3", "space_group": "P6_3mc", "property": "surface energy and work function", "of": {"face": "(1 0 -1 0)", "termination": "Ru, with 2 Ru at 0.23 Å beneath it as cut"}, "method": {"name": "r²SCAN on a slab", "program": "dft", "known_error": "In our r²SCAN tests, work functions were 0.2 eV too low on average and up to 0.7 (37 faces of 16 crystals), and five elements' mean surface energies within 21% of measurement; compounds' are untested."}, "notes": ["The surface stress is rough: in our test on one face of a metal, it went from 0.8 to 1.9 N/m with the mesh and the thickness.", "The cut breaks 45.6 Ru–Ru (2.60 to 2.84 Å) and 22.8 Ru–B (2.19 to 2.65 Å) bonds per nm², for the two new faces together.", "The slab is bare and stoichiometric. A learned potential (PET-OMat) chose its cut and starting positions, from which r²SCAN relaxed it. A reconstruction may have been missed, and no other thickness was tried."], "structure": {"cell": {"a": 7.46, "c": 4.703}, "sites": [["Ru", "2b", "1/3", "2/3", 0], ["Ru", "6c", 0.1214, 0.8786, 0.1712], ["Ru", "6c", 0.457, 0.543, 0.4977], ["B", "6c", 0.1897, 0.8103, 0.7607]], "relaxed_in": "r²SCAN", "starting_structure": "a measured one from the Crystallography Open Database", "slab": {"atoms": 40, "thickness_A": 12.9, "surface_cell": {"a": 4.7, "b": 7.46, "gamma": 90.0}}}, "values": {"surface_energy_J_per_m2": 2.66, "work_function_eV": 4.74, "tensile_surface_stress_averaged_over_directions_N_per_m": 2.8, "outer_atoms_move_out_from_slab_middle_A": {"Ru": -0.22}}, "ground_state": {"method": "r²SCAN", "program": "dft", "energy_above_hull_meV_per_atom": 72, "magnetic_order": "none"}, "run_times": {"this_property": ["The learned potential PET-OMat, first guess at the structure, which DFT may not use (20 atoms): 16 s on 4 vCPUs (AMD EPYC).", "The learned potential PET-OMat, screening and relaxations of candidate slabs, 4 runs: from 44 s (at most 112 atoms, 1 face) to 2.0 min (at most 112 atoms, 9 faces) on 16 vCPUs (AMD EPYC), summing to 4.6 min.", "r²SCAN relaxation in a fixed cell, 4 runs (cell with vacuum): from 64 s (60 atoms, 25 k-points, 8 steps) to 2.0 min (60 atoms, 25 k-points, 7 steps) on 16 vCPUs (AMD EPYC), summing to 5.9 min.", "r²SCAN single point, 7 runs: from 22 s (20 atoms, 896 k-points) to 2.0 min (60 atoms, 64 k-points, cell with vacuum) on 16 vCPUs (AMD EPYC), summing to 8.9 min.", "Together these used 5.2 vCPU-hours.", "These runs were for 4 cuts of its faces together."]}}